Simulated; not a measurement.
{"formula": "Sr2LaGa11O20", "space_group": "Cm", "property": "Bader charges", "method": {"name": "r²SCAN, with Bader's analysis of the density", "program": "our DFT code", "known_error": "In our tests on over 100 crystals, our DFT code's and VASP's mean charges of an element differed by 0.01 e in the median, and by about 0.3 e at most, in perchlorates, where our DFT code's match a calculation with all the electrons."}, "notes": ["Sites are numbered by element in the order of the structure's list, and are given only where an element's atoms differ by 0.05 e or more.", "A Bader charge is not an oxidation state: in a salt it's usually smaller, and in an alloy it also counts how the atoms share the space.", "Our own script averages the atoms' charges, and gives any maximum of the density on a bond between two like atoms of a non-metal or metalloid to those atoms.", "The remaining notes are on the crystal's structure and ground state.", "The gap in r²SCAN is typically 20 to 30% too narrow, by our tests."], "structure": {"cell": {"a": 15.292, "b": 11.657, "c": 5.089, "beta": 108.03}, "sites": [["Sr", "2a", -0.004, 0, 0.0175], ["Sr", "2a", 0.2738, 0, 0.2961], ["La", "2a", 0.5632, 0, 0.5754], ["Ga", "2a", 0.7781, 0, 0.2927], ["Ga", "4b", 0.1384, 0.1353, 0.6445], ["Ga", "4b", 0.1421, 0.2829, 0.1303], ["Ga", "4b", 0.28, 0.3675, 0.7909], ["Ga", "4b", 0.4203, 0.2861, 0.4495], ["Ga", "4b", 0.4235, 0.1372, 0.9317], ["O", "2a", 0.1935, 0, 0.7876], ["O", "2a", 0.3811, 0, 0.7705], ["O", "2a", 0.7083, 0, 0.9053], ["O", "2a", 0.8433, 0, 0.678], ["O", "4b", 0.0206, 0.1344, 0.6529], ["O", "4b", 0.0421, 0.3642, 0.9158], ["O", "4b", 0.1352, 0.1395, 0.2789], ["O", "4b", 0.1952, 0.3836, 0.4101], ["O", "4b", 0.2044, 0.2479, 0.8809], ["O", "4b", 0.3552, 0.3822, 0.1761], ["O", "4b", 0.3572, 0.2492, 0.6983], ["O", "4b", 0.4325, 0.1414, 0.3013]], "relaxed_in": "r²SCAN", "starting_structure": "a calculated one from the Materials Project"}, "values": {"mean_charges_e": {"Sr": 1.68, "La": 2.24, "Ga": 1.95, "O": -1.35}, "charges_of_unlike_sites_e": {"Ga1": 2.0, "Ga2": 1.91, "Ga3": 1.93, "Ga4": 2.02, "Ga5": 1.93, "Ga6": 1.92}, "mean_basin_volumes_Å3": {"Sr": 18.0, "La": 19.5, "Ga": 8.3, "O": 14.2}}, "ground_state": {"method": "r²SCAN", "program": "our DFT code", "energy_above_hull_meV_per_atom": 8, "magnetic_order": "none"}, "run_times": {"this_property": ["Our DFT code, r²SCAN single point with Bader charges (34 atoms, 96 k-points): 37 s on 16 vCPUs (AMD EPYC)."]}}